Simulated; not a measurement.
{"what": "Modifying a surface, as before an etch: added N, on bare Si(100), with buckled dimers (p(2×2))", "coverage": "2 N atoms in the cell, which is 1.7 per nm², or 1/4 for each (1×1) cell of the unreconstructed face", "series": "The coverage changes, through 2, 4, 8, 12 and 16 in the cell.", "method": "Plane-wave PAW DFT in our DFT code, with a smooth cutoff centred on 570 eV, a Γ-centred 3×3 mesh, a dipole correction, and Gaussian smearing of 0.02 eV, extrapolated to zero. Slabs and gases were relaxed in r²SCAN+rVV10. RPBE, rev-vdW-DF2 and HSE06 are single points on the r²SCAN+rVV10 structures and lattice, and of those only rev-vdW-DF2 has dispersion. The cell keeps the untreated lattice, so a modified layer can be strained. Energies have no zero-point, thermal or spin–orbit terms, and none is a barrier. Each slab's energy had a search for lower electronic states, spin-polarised ones included (a lighter one in HSE06). Each gas is the lowest of a few shapes, in each functional's own lowest spin, which needn't be the measured ground state.", "starting_surface": "H₁₆Si₅₆, over 118.2 Å². The slab was cut from the bulk crystal, with 7 atomic layers and an H-capped back. The lowest 2 layers and their H are held. The p(2×2) buckling stands in for the real face's closely related c(4×2).", "search": "Basin hopping with short anneals, on the learned potentials PET-MAD-XS and PET-MAD-S (1.6), which have no spin, tried 4,522 structures, with the added atoms on the surface, in its bonds and beneath it. The lowest structures on like materials were also tried here, first on a learned potential. The surface's own atoms could move, but none was added or lost. A structure didn't count if a molecule had come off, if two like added atoms had bonded, if one lay among the held atoms, or if it stood over 6 Å above the starting top. DFT calculated 12 of them and relaxed 7, with PET-MAD-S choosing the optimiser's steps. The lowest in this cell needn't be the real surface's form, nor one that it can reach.", "known_errors": "This kind's check against measurements passed for structures, and missed for energies and levels. In r²SCAN+rVV10, 25 bond lengths of adatoms on metals, Si and Ge were off by a mean 1.3% (0.03 Å), and the commonest site was right in all 30 layers, though for I on Ni(100) the lowest structure was a rebuilt one, and not the measured overlayer. It overbound H, O, Cl and I on metals by a mean 12% of the bond to the free atom (0.41 eV in 14 cases, against a mark of 8%), and by 28% in the four with a halogen. On those 14, rev-vdW-DF2 erred by 12% and RPBE by 5%. They take the lowest calculated coverage, which can be below the measured one. In r²SCAN+rVV10, eight changes of a work function, ionisation energy or electron affinity were off by a mean 38% (0.51 eV, against a mark of 25%), and 11 of 12 measured signs were right. The largest error was 87% (2.6 eV), for O on diamond, where the search found a rebuilt layer that the real surface needn't have. No binding energy was checked on a semiconductor. Against nine measured enthalpies of reactions among main-group gases, the bare electronic energies were off by a mean 2% (0.16 eV) in r²SCAN+rVV10, 8% in RPBE, 5% in rev-vdW-DF2 and 2% in HSE06. Against four of tungsten's fluorides, which also lack spin–orbit coupling, r²SCAN+rVV10 overbound by a mean 7% (0.9 eV). Removal energies haven't been checked against measurements, and aren't etch rates. They can jump by several eV between coverages, with how well the hole heals. Of about 1,600 whose remaining atoms another calculation also reached, a fifth were over 10% lower with the rest in its lowest known form. RPBE's removal energies can be far below the others'. In one test each on Si, TiN and HfO₂, relaxing the slabs in RPBE at its own volume raised them by 1, 5 and 19% (up to 0.65 eV), which closed under a fifth of that difference. A second search, twice as hard and from another seed, ended over 0.05 eV a cell above or below the first in 3 of 78 plain overlayers, and in 33 of 76 rebuilt layers. Those 33 differed by a median 3% of the mean reaction energy (0.04 eV), and four by over 10%. On the same structures and one k-point, VASP differed from our DFT code by a mean 0.7% in both 173 reaction energies (0.01 eV) and 100 removal energies (0.03 eV). Lower structures can still have been missed. A rebuilt layer's shift of levels depends on the structure that its search ended in, which all the methods share. In 76 such layers a second search moved it by a mean 22% (0.24 eV) in r²SCAN+rVV10, and by up to 2 eV, with a change of sign. It moved 78 plain overlayers' shifts by a mean 4%, and seven of those by 0.05 to 0.5 eV.", "lowest_structure_in_r²SCAN+rVV10": "Back bonds broken in the cell: 3. Added atoms that lie beneath a neighbour: 1. Atoms other than H, N, O, S and halogens that lie over 1.2 Å from the starting places that they best match: 1 Si (up to 1.3 Å).", "reaction_energies_eV (negative is downhill)": [{"reaction": "1/2 N₂(g) → N(surface)", "mean_from_the_starting_surface": {"r²SCAN+rVV10": -1.27, "RPBE": -0.69, "rev-vdW-DF2": -1.16, "HSE06": -1.06}, "methods_on_its_sign": "they agree"}, {"reaction": "N(g) → N(surface)", "mean_from_the_starting_surface": {"r²SCAN+rVV10": -6.06, "RPBE": -5.75, "rev-vdW-DF2": -6.31, "HSE06": -5.96}, "methods_on_its_sign": "they agree"}, {"reaction": "NH₃(g) → N(surface) + 3/2 H₂(g)", "mean_from_the_starting_surface": {"r²SCAN+rVV10": -0.28, "RPBE": 0.11, "rev-vdW-DF2": -0.32, "HSE06": 0.06}, "methods_on_its_sign": "they disagree, though the two with dispersion agree"}], "taking_off_an_atom": {"about": "The energy to take one atom of the surface into the gas, alone or with ligands from within 5 Å. PET-MAD-S ranked up to 12 unlike atoms that have enough within that reach, mostly with only their own and the nearest others, and DFT relaxed what the easiest of those left behind. That had no further search, so each value is an upper bound on its reaction's energy in this cell. A lone atom was taken from a modified site. Bonds and moves are net changes, since a like atom can drop into the hole. Only these products were tried.", "from_this_surface": [{"leaves_as": "Si(g)", "its_unpaired_electrons_in_r²SCAN+rVV10": 2, "energy_eV": {"r²SCAN+rVV10": 5.31, "RPBE": 4.64, "rev-vdW-DF2": 5.15, "HSE06": 5.13}, "methods_on_the_sign": "they agree", "bonds_cut": {"Si–Si": 3}, "net_bonds_gained_by_the_rest": {"Si–Si": 2, "Si–N": -1}, "atoms_tried": 4, "largest_move_of_the_rest_Å": 1.54}], "from_the_starting_surface": [{"leaves_as": "Si(g)", "its_unpaired_electrons_in_r²SCAN+rVV10": 2, "energy_eV": {"r²SCAN+rVV10": 6.2, "RPBE": 5.56, "rev-vdW-DF2": 5.83, "HSE06": 6.2}, "methods_on_the_sign": "they agree", "bonds_cut": {"Si–Si": 3}, "atoms_tried": 4, "largest_move_of_the_rest_Å": 0.83}]}, "the_modified_layer": {"about": "All in r²SCAN+rVV10, as means over each group. For the surface's own atoms, two numbers are the values before and after the modification. Bonds are judged by distance. A back bond joins two of the starting surface's atoms, other than H and terminal groups, and counts as broken once it's 25% longer or another atom has gone into it. ICOHP (more negative for a stronger covalent bond, and not a bond energy) and the bond order ICOBI come from our DFT code's own, still provisional projection, and compare only between bonds of the same elements. Bader's charges are left out where their basins are in doubt. Löwdin's depend on the projection, and show only trends.", "added_atoms": [{"atoms": "1 N, bonded to 3 Si, with at least one of those over 0.6 Å above it", "height_over_those_Å": 0.16, "Bader_charge_e": -2.31, "Löwdin_charge_e": -0.89, "N–Si": {"length_Å": 1.772, "range_Å": [1.72, 1.8], "ICOHP_eV": -7.32, "ICOBI": 0.85}}, {"atoms": "1 N, bonded to 3 Si", "height_over_those_Å": 0.5, "Bader_charge_e": -2.32, "Löwdin_charge_e": -0.89, "N–Si": {"length_Å": 1.774, "range_Å": [1.73, 1.81], "ICOHP_eV": -7.3, "ICOBI": 0.84}}], "lowest_and_highest_added_atom_over_the_starting_top_Å": [-0.93, -0.19], "mean_distance_to_the_nearest_like_added_atom_Å": {"N": 2.47}, "the_surface's_atoms": [{"atoms": "2 Si, bonded to 1 N of the added atoms", "rise_Å": 0.11, "Bader_charge_e": [-0.16, 0.71], "change_of_Löwdin_charge_e": 0.41, "back_bonds_an_atom": {"before": 3.5, "kept": 2.5, "broken": 1.0}, "kept_back_bonds": {"to": "Si", "length_Å": [2.354, 2.367], "ICOHP_eV": [-5.5, -5.56], "ICOBI": [0.956, 0.954]}}, {"atoms": "2 Si, bonded to 2 N of the added atoms", "rise_Å": -0.12, "Bader_charge_e": [0.17, 1.37], "change_of_Löwdin_charge_e": 0.92, "back_bonds_an_atom": {"before": 3.5, "kept": 1.5, "broken": 2.0}, "kept_back_bonds": {"to": "Si", "length_Å": [2.368, 2.353], "ICOHP_eV": [-5.36, -5.65], "ICOBI": [0.957, 0.927]}}], "broken_back_bonds_in_the_cell": 3}, "levels_eV": {"about": "The edges are the highest filled and lowest empty levels on the mesh, from the vacuum over the top face. The whole slab's are often states of its untreated back, so the upper half's take only levels with a third or more of their weight above about the starting slab's middle, and can jump by 1 eV or more as a level crosses that share. They are a thin slab's, which may be surface states, and aren't the bulk's ionisation energy or electron affinity.", "edges": {"r²SCAN+rVV10": {"before": {"whole_slab": [-5.34, -4.99], "upper_half": [-5.34, -4.99]}, "after": {"whole_slab": [-5.17, -4.46], "upper_half": [-5.17, -4.46]}}, "HSE06": {"before": {"whole_slab": [-5.5, -4.79], "upper_half": [-5.5, -4.79]}, "after": {"whole_slab": [-5.32, -4.26], "upper_half": [-5.32, -4.26]}}}, "rise_of_the_vacuum_level_over_the_held_atoms'_potential": {"r²SCAN+rVV10": -0.1, "RPBE": -0.09, "rev-vdW-DF2": -0.07, "HSE06": -0.1}}, "other_structures": {"others_that_r²SCAN+rVV10_relaxed_to_within_0.01_to_0.2_eV_a_cell": 0}, "structure": {"about": "Relaxed in r²SCAN+rVV10, in Cartesian Å, and without its 48 deepest atoms.", "cell": [[10.872, 0.0, 0.0], [0.0, 10.872, 0.0], [0.0, 0.0, 29.0]], "added": ["N 3.38 1.66 11.03", "N 5.31 3.02 10.29"], "others": ["Si 2.62 5.30 11.39", "Si 3.90 3.36 11.21", "Si 0.08 2.53 11.21", "Si 8.60 10.44 11.16", "Si 7.59 5.74 11.08", "Si 1.76 1.06 10.84", "Si 10.15 8.86 10.52", "Si 6.09 7.37 10.50", "Si 4.01 6.57 9.82", "Si 1.36 9.74 9.81", "Si 9.37 6.73 9.80", "Si 6.97 9.42 9.79", "Si 9.53 1.27 9.78", "Si 1.43 3.93 9.76", "Si 6.60 4.08 9.64", "Si 4.40 1.66 9.54", "Si 2.73 8.18 8.56", "Si 0.02 5.40 8.51", "Si 8.14 2.70 8.48", "Si 5.54 10.79 8.48", "Si 10.85 0.05 8.27", "Si 8.19 8.10 8.26", "Si 5.36 5.43 8.22", "Si 2.76 2.74 8.18"]}, "run_times": ["r²SCAN+rVV10 relaxation of the starting surface in our DFT code, with other functionals' single points (72 atoms): 426 s on 16 vCPUs (AMD EPYC).", "r²SCAN+rVV10 relaxations of a gas in our DFT code, with other functionals' single points, 5 runs (1 to 4 atoms): 29 to 470 s each on 8 vCPUs (AMD EPYC, Intel Xeon).", "r²SCAN+rVV10 relaxations with the treatment undone, in our DFT code (72 atoms): 233 s on 16 vCPUs (AMD EPYC 9755).", "r²SCAN+rVV10 relaxations of the surfaces that products leave behind, in our DFT code, with other functionals' single points, 2 runs (71 to 73 atoms): 936 to 1,084 s each on 16 vCPUs (AMD EPYC).", "HSE06 single points in our DFT code, from r²SCAN+rVV10's states (71 atoms): 52 s on one H200.", "basin hopping on the learned potentials PET-MAD-XS and PET-MAD-S (1.6), 2 runs (74 atoms): 701 to 935 s each on 16 vCPUs (Intel Xeon).", "r²SCAN+rVV10 relaxations of a coverage's candidates in our DFT code, with other functionals' single points (74 atoms): 1,457 s on 16 vCPUs (AMD EPYC).", "relaxations with a learned potential, and not DFT (74 atoms): 1 s on one shared H100.", "HSE06 single points in our DFT code, from r²SCAN+rVV10's states (74 atoms): 43 s on one H100."]}